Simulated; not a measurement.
{"formula": "Ba2NpTaO6", "space_group": "C2/m", "property": "refractive index and optical absorption", "method": {"name": "r²SCAN by independent particles, moved to HSE06's gap, without excitons, local fields, phonons or spin–orbit coupling", "program": "dft", "known_error": "We have no test on magnets, and in our tests on 54 other crystals with direct gaps over 1.2 eV, it missed the refractive index measured below the gap by 3% on average."}, "notes": ["Spin–orbit coupling, which is left out, splits a partly filled f shell, and may change the gap and this spectrum markedly.", "The onsets share the error of HSE06's gap. We have no test on such magnets, and in our tests on four magnetic dioxides of actinides HSE06 missed the measured gap by 0.3 eV on average.", "The remaining notes are on the crystal's structure and ground state.", "A partly filled 5f shell has several states in r²SCAN, and a calculation can end in one that is up to 0.1 eV per atom above the lowest, with another gap and another ranking of the magnetic orders.", "The ground state's moments on neptunium are the spins alone, without the orbital moments that spin–orbit coupling brings. The real moments on neptunium, and their order, may be quite different, or they may vanish.", "r²SCAN puts the filled 5f levels of neptunium too high and the empty ones too low, so the real gap may be much wider than r²SCAN's, as it was by 1.5 to 2 eV in our tests of three dioxides.", "The ground state's two gaps alone don't show whether spin–orbit coupling has inverted the bands.", "With spin–orbit coupling a gap in r²SCAN is usually too narrow, unless the bands are inverted, so it needn't be nearer the real one than the gap without.", "r²SCAN can choose the wrong magnetic order, or give one to a crystal that really has none."], "caution": "Some of these results are doubtful; see the notes after them.", "structure": {"cell": {"a": 10.465, "b": 6.036, "c": 6.114, "beta": 124.97}, "sites": [["Ba", "4i", 0.2472, 0, 0.7394], ["Np", "2a", 0, 0, 0], ["Ta", "2d", 0, 0.5, 0.5], ["O", "4i", 0.2703, 0, 0.2106], ["O", "8j", 0.0341, 0.266, 0.3058]], "relaxed_in": "r²SCAN", "starting_structure": "a calculated one from the Open Quantum Materials Database"}, "values": {"refractive_index_at_long_wavelengths": 2.32, "electronic_permittivity": 5.4, "refractive_index_at_589_nm": 2.38, "refractive_index_at_589_nm_by_polarisation": {"at 46° from c": 1.95, "at 11° from a": 2.57, "along b": 2.78}, "birefringence_at_long_wavelengths": 0.196, "birefringence_at_589_nm": 0.823, "abbe_number": null, "onset_of_direct_absorption_at_1_per_μm_eV": 1.71, "onset_above_band_gap_eV": 0.1, "onset_of_direct_absorption_at_10_per_μm_eV": 1.78, "direct_absorption_at_589_nm_per_μm": 19, "efficiency_of_an_ideal_solar_cell_0.5_μm_thick_by_direct_absorption_percent": 27.3}, "ground_state": {"method": "r²SCAN", "program": "dft", "energy_above_hull_meV_per_atom": 2, "magnetic_order": "antiferromagnetic"}, "notes_on_the_results": {"notes": ["Every transition is moved up by 0.99 eV, which makes the least direct gap 1.61 eV, as in HSE06. That is also its band gap.", "The transition across r²SCAN's least direct gap is forbidden or nearly so: its Kane energy 2|p|²/m is under 0.01 eV. No transition at that point up to 3.0 eV higher has a mean Kane energy of 1 eV.", "Some polarisation reaches 1 per μm at 1.70 eV, and at 1.87 eV all of them do, a spread of 0.17 eV. The first polarisation lies perpendicular to the ab plane and the last at 10° from a, 80° apart.", "Up to 9 eV, the mean ε₂, smoothed by 0.1 eV, has peaks of 4.4 at 2.0 eV, 0.65 at 3.9 eV, 6.8 at 6.9 eV and 5.3 at 8.4 eV.", "Light of 589 nm lies above the direct gap, so the index there is the real part of a complex one, which we haven't tested and which can change fast with the wavelength. The mean index doesn't rise from 656 nm to 486, where it is 2.81 and 1.99, so it has no Abbe number.", "Sunlight (AM1.5G) offers 25.2 mA/cm² above the band gap of 1.61 eV, of which a film 500 nm thick on a mirror, with no reflection at its front, absorbs 22.7. With only the radiative loss of a perfect absorber with that gap, a film's efficiency would be 27.3%. That is as uncertain as the absorption near the edge.", "The shift exceeds the gap that it corrects, so the strength of the absorption near the edge is uncertain. Where that absorption is strong, the index is uncertain too, even at long wavelengths. In a magnet one shift for all transitions is crude, and those within an ion's own shell, which colour many such crystals, are missing. With Np, spin–orbit coupling could lower the edge by anything from almost nothing to about 1.2 eV, and no value from this spectrum is corrected for that. If p, d or f levels of Np form a band edge, spin–orbit coupling mixes them, which can brighten a weak or forbidden transition, though not one that parity forbids, and can shrink the spread between polarisations. r²SCAN misplaces the f levels of Np, so the transitions from or to them are unreliable.", "The remaining notes are on the crystal's structure and ground state.", "The crystal's relaxation began in space group P-1 with 10 atoms in the primitive cell, and ended within 0.03 Å of the higher symmetry of space group C2/m."]}, "run_times": {"this_property": ["HSE06 single point with band energies (20 atoms, 24 k-points, bands at 8 k-points, spin-polarised): 19 min on 16 vCPUs (Intel Xeon).", "PBEsol+U single point, 2 runs (20 atoms, 12 k-points, spin-polarised): 30 to 73 s each on 4 vCPUs (Intel Xeon).", "PBEsol+U search for the lowest filling of the orbitals (20 atoms, 12 k-points, spin-polarised, light settings): 92 s on 4 vCPUs (Intel Xeon).", "HSE06 single point with band energies, with its SCF unconverged, 2 runs (20 atoms, 24 k-points, bands at 8 k-points, spin-polarised): 4.6 to 10 min each on 16 vCPUs (Intel Xeon).", "r²SCAN single point with independent-particle optics, 2 runs (20 atoms, 108 k-points, spin-polarised): 3.1 min (1 k-point for the optics, 81 empty bands) and 47 min (120 empty bands, k·p interpolation between the k-points) on 16 vCPUs (Intel Xeon).", "Together these used 23 vCPU-hours."]}}